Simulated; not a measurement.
{"formula": "Ba3ZnGe2O8", "space_group": "P-3m1", "property": "refractive index and optical absorption", "method": {"name": "r²SCAN by independent particles, moved to HSE06's gap, without excitons, local fields, phonons or spin–orbit coupling", "program": "dft", "known_error": "In our tests on 54 crystals with direct gaps over 1.2 eV, it missed the refractive index measured below the gap by 3% on average, while Abbe numbers were about a quarter too high, and absorption near the edge was often only half the measured."}, "notes": ["The remaining notes are on the crystal's structure and ground state.", "The gap in r²SCAN is typically 20 to 30% too narrow, by our tests."], "structure": {"cell": {"a": 5.727, "c": 7.393}, "sites": [["Ba", "1a", 0, 0, 0], ["Ba", "2d", "1/3", "2/3", 0.342], ["Zn", "1b", 0, 0, 0.5], ["Ge", "2d", "1/3", "2/3", 0.7744], ["O", "2d", "1/3", "2/3", 0.0066], ["O", "6i", 0.1687, 0.8313, 0.6803]], "relaxed_in": "r²SCAN", "starting_structure": "a calculated one from the Alexandria database"}, "values": {"refractive_index_at_long_wavelengths": 1.86, "electronic_permittivity": 3.47, "refractive_index_at_589_nm": 1.89, "refractive_index_at_589_nm_by_polarisation": {"across c": 1.87, "along c": 1.93}, "birefringence_at_long_wavelengths": 0.053, "birefringence_at_589_nm": 0.056, "abbe_number": 45, "onset_of_direct_absorption_at_1_per_μm_eV": 5.32, "onset_above_band_gap_eV": 0.17, "onset_of_direct_absorption_at_10_per_μm_eV": 5.94, "direct_absorption_at_589_nm_per_μm": 0, "efficiency_of_an_ideal_solar_cell_0.5_μm_thick_by_direct_absorption_percent": 0.0}, "ground_state": {"method": "r²SCAN", "program": "dft", "energy_above_hull_meV_per_atom": 42, "magnetic_order": "none"}, "notes_on_the_results": {"notes": ["Every transition is moved up by 1.06 eV, which makes the least direct gap 5.30 eV, as in HSE06. The band gap in HSE06 is 5.15 eV, and without phonons nothing is absorbed between the two.", "The transition across r²SCAN's least direct gap, at Γ, is allowed: its Kane energy 2|p|²/m is 5.23 eV, as a mean over polarisations (7.9 across c and 0.00 along c). That is summed over the 7 transitions within about 0.03 eV of the lowest.", "Some polarisation reaches 1 per μm at 5.31 eV, and at 5.61 eV all of them do, a spread of 0.31 eV. By axis, it is first reached at 5.31 eV across c and 5.61 eV along c.", "Up to 12 eV, the mean ε₂, smoothed by 0.1 eV, has peaks of 5.1 at 8.1 eV and 3.5 at 11.3 eV.", "The onsets share the error of HSE06's gap. In our tests on crystals other than halides to which it gave 4 to 6 eV, HSE06 missed 14 measured band gaps by 0.4 eV on average, nearly always too narrow, and 28 edges of absorption by as much, either way."]}, "run_times": {"this_property": ["HSE06 single point with band energies (14 atoms, 36 k-points, bands at 4 k-points): 11 s on 16 vCPUs (AMD EPYC).", "r²SCAN single point with independent-particle optics (14 atoms, 100 k-points, 119 bands, k·p interpolation between the k-points): 35 s on 4 vCPUs (AMD EPYC).", "r²SCAN single point with independent-particle optics (14 atoms, 100 k-points, 1 k-point for the optics, 41 empty bands): 13 s on 4 vCPUs (AMD EPYC).", "Together these used 6.1 vCPU-minutes."]}}